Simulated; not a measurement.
{"formula": "AgCoF3", "space_group": "P-1", "property": "orbital make-up of the electronic states", "method": {"name": "r²SCAN+U (U = 2.3 eV on Co), with Löwdin's projections of the states", "program": "our DFT code", "known_error": "In our tests on eleven compounds of Cr to Ni, VASP's U, which acts on other orbitals than our DFT code's, gave the d states 1 to 9 points more of the valence edge, in one made the lowest empty state another band's, and moved the d states' centre up by up to 0.4 eV and the anion's p down by up to 0.6 in the five where those were compared, while another choice of orbitals often changes a share by 10 to 60% of itself."}, "notes": ["Our DFT code projects the states on free atoms' orbitals, made orthogonal by Löwdin's method, and our own script averages over energy, so counts and shares are approximate.", "A shell's centre is the mean energy of the middle 80% of its filled states, over all its element's atoms, and its marks are the means around their 10% and 90% points. Its count includes its share of the bonds, so a formally empty shell has one too.", "What a shell has below the lowest energy that is counted, as in the 2s bands of N, O and F, is left out, so its count can be short.", "Energies are from the valence-band top, and states are counted down to −12 eV. A shell may have gaps between its marks, so its centre is a mean and needn't be a level. Weight in a distant band can pull a mark far out, and the centre too.", "The U lowers the filled states of the shell that it acts on and raises the empty ones, so these figures depend on its size.", "The shares of the highest filled and the lowest empty state are means over any states that are degenerate with them. Those within 0.3 eV can differ, since a flatter band nearby can outweigh that state.", "The remaining notes are on the crystal's structure and ground state.", "The crystal's structure is within 0.1 Å of space group R-3.", "In our tests on five chlorides and bromides, the gap in r²SCAN with a U was up to 1.5 eV too narrow. We have tested no fluoride, whose gap may be several eV too narrow.", "r²SCAN+U can choose the wrong magnetic order, or give one to a crystal that really has none.", "With a U, an order of the d orbitals can distort a crystal far more than it really does."], "caution": "Some of these results are doubtful; see the notes after them.", "values": {"filled_shells": {"Ag 4d": {"electrons_per_atom": 10.0, "centre_eV": -1.14, "lower_mark_eV": -2.8, "upper_mark_eV": -0.5}, "Co 3d": {"electrons_per_atom": 7.1, "centre_eV": -2.41, "lower_mark_eV": -5.7, "upper_mark_eV": -0.3}, "F 2p": {"electrons_per_atom": 5.7, "centre_eV": -4.31, "lower_mark_eV": -5.8, "upper_mark_eV": -1.9}}, "shares_within_0.3_eV_of_the_valence_band_top_percent": {"Co 3d": 56, "Ag 4d": 25, "F 2p": 18, "the rest": 1}, "shares_within_0.3_eV_of_the_conduction_band_bottom_percent": {"F 2p": 3, "Ag 4d": 1, "the rest": 96}, "shares_of_the_highest_filled_state_percent": {"Co 3d": 56, "Ag 4d": 22, "F 2p": 21, "the rest": 1}, "shares_of_the_lowest_empty_state_percent": {"F 2p": 1, "Ag 4d": 1, "the rest": 98}, "other_spins_edge_below_the_valence_band_top_eV": 0.22, "other_spins_edge_above_the_conduction_band_bottom_eV": 0.15, "top_and_bottom_have_opposite_spins": true}, "structure": {"cell": {"a": 5.379, "b": 5.397, "c": 6.305, "alpha": 65.3, "beta": 65.14, "gamma": 60.15}, "sites": [["Ag", "2i", 0.1412, 0.1459, 0.0667], ["Co", "2i", 0.338, 0.337, 0.4862], ["F", "2i", 0.0608, 0.6977, 0.2939], ["F", "2i", 0.3084, 0.5432, 0.7109], ["F", "2i", 0.4595, 0.0609, 0.2875]], "relaxed_in": "r²SCAN+U (U = 2.3 eV on Co)", "starting_structure": "a calculated one from the Alexandria database"}, "ground_state": {"method": "r²SCAN+U", "program": "our DFT code", "energy_above_hull_meV_per_atom": 40, "magnetic_order": "ferromagnetic", "kind_of_order_is_decided_in_this_method": false}, "notes_on_the_results": {"notes": ["The rest of the states lies in shells that aren't named, such as most elements' outer s, or in no orbital, as between the atoms. At the conduction-band bottom it is so large that the named shells are a poor description. Most metals' empty p shells aren't projected on, so their neighbours' counts and shares take in part of that weight.", "The remaining notes are on the crystal's structure and ground state.", "The crystal's relaxation began in space group R-3 with 10 atoms in the primitive cell, and didn't keep that symmetry.", "The crystal lies 40 meV per atom above another structure of this formula, one from our own calculations in space group C2/c.", "The magnetic order is undecided, since the lowest states are too close to rank with confidence.", "The gap depends on the order: in r²SCAN+U and on the same k-points, another state, with opposed spins and no net moment, has a gap that is 0.12 eV wider.", "The electrons with a U may settle in several states, and this is the lowest that a search found in this cell."]}, "run_times": {"this_property": ["Our DFT code, r²SCAN+U single point with density of states (10 atoms, 180 k-points, 1,560-point k-mesh for the density of states, spin-polarised): 2.6 min on 16 vCPUs (AMD EPYC)."]}}